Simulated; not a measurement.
{"formula": "Ca2BiO2(AsO4)", "space_group": "Cmc2_1", "property": "piezoelectric response", "method": {"name": "r²SCAN, from the Berry phases and stresses of strained cells, the Born charges and the vibrations at Γ, at 0 K", "program": "dft", "known_error": "In our tests of r²SCAN on three crystals like wurtzite, d₃₃ was 2 to 20% from the measured one, and a soft crystal's coefficients, or those whose electrons' and atoms' parts largely cancel, can be much further off."}, "notes": ["The coefficients are the independent ones of one domain, in Voigt's notation, with x along a and y in the plane of a and b. e is for a held strain, and d for a free crystal.", "The values leave out spin–orbit coupling.", "The remaining notes are on the crystal's structure and ground state.", "With spin–orbit coupling a gap in r²SCAN is usually too narrow, so it needn't be nearer the real one than the gap without."], "caution": "Some of these results are doubtful; see the notes after them.", "values": {"largest_longitudinal_e_C_per_m2": 0.07, "largest_longitudinal_d_pC_per_N": 2.4, "largest_shear_d_pC_per_N": 7.2, "size_of_hydrostatic_d_pC_per_N": 4.6, "largest_longitudinal_g_mV_m_per_N": 17.7, "largest_thickness_coupling_k2_percent": 0.0, "largest_shear_thickness_coupling_k2_percent": 1.2, "largest_clamped_film_e31f_C_per_m2": 0.52, "largest_harvesting_figure_GPa": 2.0, "e_C_per_m2": {"e15": -0.06, "e24": -0.19, "e31": 0.06, "e32": 0.5, "e33": -0.07}, "d_pC_per_N": {"d15": -1.8, "d24": -5.2, "d31": -0.1, "d32": 7.1, "d33": -2.4}, "elastic_constants_GPa": {"C11": 137, "C12": 28.8, "C13": 54.1, "C22": 88.9, "C23": 53.4, "C33": 185, "C44": 35.8, "C55": 36.1, "C66": 14.5}}, "structure": {"cell": {"a": 8.873, "b": 11.927, "c": 5.552}, "sites": [["Ca", "8b", 0.1973, 0.106, 0], ["Bi", "4a", 0, 0.4099, 0.0095], ["As", "4a", 0, 0.1821, 0.4561], ["O", "4a", 0, 0.0523, 0.3272], ["O", "4a", 0, 0.1822, 0.7599], ["O", "8b", 0.1523, 0.4977, 0.7497], ["O", "8b", 0.1565, 0.2447, 0.3439]], "relaxed_in": "r²SCAN", "starting_structure": "a measured one from the Crystallography Open Database"}, "ground_state": {"method": "r²SCAN", "program": "dft", "energy_above_hull_meV_per_atom": 0, "magnetic_order": "none"}, "notes_on_the_results": {"notes": ["The longitudinal e is largest in size along c, at −0.07 C/m². Of that, −0.25 comes from the electrons with the atoms held, and +0.18 from the atoms' shifts, to which the vibration at 808 cm⁻¹ (81% O and 19% As, by kinetic energy) gives +0.43.", "A plate's most nearly longitudinal thickness vibration has a coupling k² of under 0.1%, however the plate is cut. A shear thickness vibration's k² is up to 1.2%, with the normal along (x, y, z) = (0.00, 0.88, 0.48).", "In a film that its substrate holds in the plane, the transverse coefficient e₃₁,f, which is the charge on its faces for a stretch in the plane, is up to 0.52 C/m² in size, with the film's normal along c. The harvesting figure e₃₁,f²/ε is up to 2.0 GPa, with the normal along c, where the film's relative permittivity is 14.9.", "In size, the largest longitudinal d is 2.4 pC/N, along c. The largest voltage coefficient g of a plate with electrodes on its faces, which is d over the free crystal's permittivity, both along its normal, is 17.7 mV m/N, along c. The largest shear coefficient of any cut is 7.2 pC/N in size, with the field along c, and the shear in the plane normal to the field. The hydrostatic coefficient, which is the polarisation that an equal pressure on all sides gives, is 4.6 pC/N in size. For a field along the polar axis, in whichever sense gives the larger result, the least of the three principal strain coefficients is −2.4 pC/N.", "The electrons' and the atoms' parts largely cancel, so e and the figures that follow from it are rough.", "The remaining notes are on the crystal's structure and ground state.", "Without spin–orbit coupling, a wide gap in r²SCAN of an oxide of Bi is typically within about 10% of the measured edge of absorption."]}, "run_times": {"this_property": ["r²SCAN DFPT Γ-point phonons, permittivity and Born charges with their ground state (20 atoms, 36 k-points, 96-point k-mesh for the field's response in a reduced basis): 7.4 min on 16 vCPUs (AMD EPYC).", "r²SCAN single point with Berry-phase polarisation, 7 runs (20 atoms, 80 k-points): 42 to 55 s each on 4 vCPUs (AMD EPYC), summing to 6.0 min.", "Together these used 2.4 vCPU-hours."]}}